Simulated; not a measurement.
{"formula": "Ti3RhC", "space_group": "Cmcm", "property": "plasma frequency and Fermi velocity", "method": {"name": "r²SCAN", "program": "The DFT code and BoltzTraP2 26.3.1", "known_error": "In our tests on 28 metals, its plasma frequencies missed the measured ones by 13% in the median and were mostly too high, most of all in the magnets Fe and FeSn, at 1.7 and 2.6 times the measured."}, "notes": ["BoltzTraP2 interpolated the bands from 1787 irreducible k-points. The sums over the Fermi surface are at 300 K, without spin–orbit coupling. The plasma frequency is Drude's, unscreened. All electrons are taken to have one mean free path λ, which isn't calculated. Correlations that make electrons heavier are left out."], "structure": {"cell": {"a": 3.026, "b": 11.123, "c": 8.192}, "sites": [["Ti", "4c", 0, 0.0499, 0.25], ["Ti", "8f", 0, 0.374, 0.0536], ["Rh", "4c", 0, 0.7449, 0.25], ["C", "4a", 0, 0, 0]], "relaxed_in": "r²SCAN", "starting_structure": "a calculated one from the Alexandria database"}, "values": {"plasma_frequency_eV": 2.81, "rms_fermi_velocity_1e5_m_per_s": 1.93, "resistivity_times_mean_free_path_1e-16_ohm_m2": 13.4, "lowest_plasma_frequency_eV": 2.43, "highest_plasma_frequency_eV": 3.02, "resistivity_times_mean_free_path_along_best_axis_1e-16_ohm_m2": 11.7, "resistivity_times_mean_free_path_along_worst_axis_1e-16_ohm_m2": 17.1}, "ground_state": {"method": "r²SCAN", "program": "dft", "energy_above_hull_meV_per_atom": 58, "magnetic_order": "none"}, "notes_on_the_results": {"notes": ["The plasma frequency is 3.02 eV along a, 2.94 along c and 2.43 along b, with a root mean square of 2.81. On their own k-mesh, these sums have 1.11 states per eV and atom at the Fermi level.", "The resistivity times λ is 11.7 × 10⁻¹⁶ Ω m² along a, 12.6 along c and 17.1 along b, with a harmonic mean of 13.4."]}, "run_times": {"this_property": ["r²SCAN single point with band energies, 8 runs (10 atoms, 432 k-points): from 9 s (bands at 120 k-points) to 21 s (bands at 893 k-points) on 16 vCPUs (AMD EPYC), summing to 2.1 min.", "BoltzTraP2, band interpolation and Boltzmann transport, 4 runs (10 atoms): from 2 s (6 bands, 120 irreducible k-points) to 15 s (7 bands, 1,787 irreducible k-points) on 4 vCPUs (AMD EPYC), summing to 24 s.", "Together these used 35 vCPU-minutes."]}}